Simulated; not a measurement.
{"formula": "RbYVBr6", "space_group": "P-31c", "property": "magnetic ordering temperature, exchange couplings and magnons", "method": {"name": "r²SCAN+U+rVV10 (U = 1 eV on V) fit to collinear orders' energies, with a classical Monte Carlo", "program": "The DFT code and UppASD 6.0.2", "known_error": "On oxides and fluorides with a U it was mostly too low, and came within a quarter of the measured ordering temperature for 7 of 9 in our first test but only 1 of 11 in a second, where it gave 0.1 to 2 times the measured one, and it was far too high for a ferromagnetic iodide."}, "notes": ["These values belong to the calculated collinear order, which may well not be the real one, and another order would have others.", "The couplings are from the energies of collinear orders, with the relaxed crystal held. 9 runs were made, in cells of up to 36 atoms. The k-meshes have 8 to 32 points.", "The Curie–Weiss temperature is much rougher than an ordering temperature, and can have the wrong sign where couplings compete.", "A coupling's neighbours are the number of such pairs that an atom of its first site has, on average.", "With the same couplings, quantum spins S would have mean-field and Curie–Weiss temperatures (S + 1)/S times as large as these classical ones.", "With a U the couplings and magnons may still be too strong. Classical spins order too low, which can hide that in the temperature.", "The remaining notes are on the crystal's structure and ground state.", "In our tests on five chlorides and bromides, the gap in r²SCAN with a U was up to 1.5 eV too narrow.", "r²SCAN+U+rVV10 can choose the wrong magnetic order, or give one to a crystal that really has none."], "caution": "Some of these results are doubtful; see the notes after them.", "values": {"curie_temperature_K": 0.81, "mean_field_temperature_K": 1.6, "curie_weiss_temperature_K": 1.6, "model_keeps_the_order": true, "magnon_bandwidth_meV": 0.42, "mean_spins_with_what_they_induce_μB": {"V": 3.0}, "chief_couplings": [{"pair": "V–V", "distance_Å": 6.99, "neighbours": 6, "J_meV": 0.07}]}, "structure": {"cell": {"a": 6.994, "c": 15.028}, "sites": [["Rb", "2b", 0, 0, 0], ["Y", "2c", "1/3", "2/3", 0.25], ["V", "2d", "2/3", "1/3", 0.25], ["Br", "12i", 0.0145, 0.3726, 0.6455]], "relaxed_in": "r²SCAN+U+rVV10 (U = 1 eV on V)", "starting_structure": "a calculated one from the Alexandria database"}, "ground_state": {"method": "r²SCAN+U+rVV10", "program": "dft", "energy_above_hull_meV_per_atom": 36, "magnetic_order": "ferromagnetic", "kind_of_order_is_decided_in_this_method": false}, "notes_on_the_results": {"notes": ["They are fitted to E = −Σ J e·e over pairs of unit vectors, so a positive J favours parallel spins. There are 2 couplings, out to 8.5 Å, which take in those of longer bonds. Of the couplings, 1 is too small to tell from none, and taken as none. The fit misses the energies by 0.00 meV per spin, where those energies span 0.29 meV per spin.", "All of one atom's couplings add up to: V +0.42 meV.", "In the model this order is stable against every small turn, so no spiral, canting or other order lies lower.", "In one direction its order has next to no stiffness, since its layers or chains are hardly coupled or since couplings cancel, and a lone layer or chain of such spins never quite orders. So the Monte Carlo's figure is only an estimate: the temperature at which the order spreads across the finite sample that was simulated, or across one of its layers. Whether and where the real crystal orders would depend on its anisotropy and on quantum fluctuations, which are left out.", "The magnons are from linear spin-wave theory without anisotropy, and some spins twist almost freely, at least in one direction, so no stiffness is given for the long waves.", "The remaining notes are on the crystal's structure and ground state.", "The magnetic order is undecided, since the lowest states are too close to rank with confidence."]}, "run_times": {"this_property": ["r²SCAN+U+rVV10 single point, 9 runs (spin-polarised): from 13 s (18 atoms, 32 k-points) to 66 s (36 atoms, 12 k-points) on 16 vCPUs (Intel Xeon), summing to 4.9 min.", "UppASD, classical Heisenberg Monte Carlo temperature scan with the model's ground state and spin waves (2 spins and 6 couplings per cell, supercells of some thousands of spins): 19 s on 16 vCPUs (Intel Xeon).", "Together these used 84 vCPU-minutes."]}}